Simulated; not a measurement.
{"material": "amorphous Al₀.₉Si₀.₁O₁.₅₅ on monolayer WS₂", "family": "amorphous insulators on monolayer channels", "design": {"channel": "WS2", "host": "Al", "guest": "Si", "share": 0.1, "nitrogen": 0}, "what": "one periodic stack of amorphous Al₀.₉Si₀.₁O₁.₅₅ and monolayer WS₂, with two interfaces", "formula": "Al48W12H8O86S24Si5", "method": "A stack is periodic, with one perfect trigonal prismatic sheet of 12 formula units between the two faces of a film of the insulator. The film was melted and quenched alone by the learned potential PET-MAD, with every mass set to 25 u, and four hydrogens on each face, which extra anions balance (two H₂O in an oxide). Restraints kept it within 21 Å, the anions apart, and each hydrogen on an anion near its face. That potential, with D3's dispersion, laid the sheet on the film and set the stack's height. Then r²SCAN+rVV10 relaxed its atoms for up to about eight steps at Γ, and r²SCAN at one other k-point lined up the sheet and the film's middle by the potentials at their atoms. The insulator's edges are medians over 6 cells of the glass alone, which PET-MAD quenched and r²SCAN relaxed. They are from PBE0 with 1/ε∞ of exact exchange, in one snapshot of PET-MAD's zero-point and 300 K vibrations. The sheet is cut from the 2H crystal, as r²SCAN+rVV10 relaxes that. Its edges are the free sheet's in HSE06, each moved as spin–orbit coupling moves r²SCAN's. The code is our DFT code, but for the crystal, the spin–orbit shifts and the glass's ε∞, which are VASP's.", "check_against_measurements": {"summary": "This method failed its check, against 20 barriers for holes by photoemission on MoS₂ and WS₂ of one or more layers. A change of insulator was 1.31 eV off (root mean square), where 0.5 was allowed and predicting no change gives 1.28. The values were 1.0 eV off, and the worst, one each of TiO₂ and ZnO, 2.5 eV. Three changes of channel on silica were 0.95 eV off, against 0.57. Six conduction edges by internal photoemission were from 0.4 eV too low to 1.4 eV too high. These figures are from before hydrogen was tethered to the anions in the melt. The channel's gap, which the barrier for electrons subtracts, is unchecked, as are the density, the permittivity and the bonds.", "properties": {}}, "caveats": ["The barriers rest on the dipoles of the film's faces, which the potential and the assumed amount of hydrogen set, and the standard errors leave that out. The potential feels no long-range field, and nothing keeps a film unpolarised. So a stack's barriers are for the film's middle, between faces whose own can differ by 2 eV. An insulator that is grown on a sheet may meet it quite differently, and its screening of the sheet's gap isn't included.", "A stack has a gap if r²SCAN gives it over 0.3 eV at its one k-point. The others are averaged in, and the mean is unsound if they are the majority.", "By our own rule, a cell is partly crystallised if its cations' strongest Bragg peak is over half a perfect crystal's. Glassy ones have 0.15 to 0.4 of it, and some lie between.", "The hybrid's gaps of these glasses can miss those of real films by about 2 eV either way. Silica's is 9.9 eV against a measured 8.9 (Afanas'ev and Stesmans, 2000).", "The quick quench leaves defects in some films, such as molecules of water, or silicon with under four anions."], "against_photoemission": "This very pair wasn't compared. In the check's Al₂O₃ on monolayer WS₂, the barrier for holes is 0.32 eV above one group's measured value. This design may miss by another amount.", "this_stack": {"electron_barrier_ev": 2.906, "hole_barrier_ev": 2.502, "r2scan_gap_at_one_k_point_ev": 2.251}, "mean_of_all_stacks": {"electron_barrier_ev": 1.955, "hole_barrier_ev": 3.457, "percent_with_a_gap": 93.75}, "partly_crystallised": false, "strongest_bragg_peak_of_the_cations": 0.217, "closest_pair_across_without_hydrogen": {"atoms": "S–O", "angstrom": 3.24}, "hydrogens_on_no_anion": 0, "oxygens_with_two_or_more_hydrogens": 0, "silicons_with_under_four_anions": 0, "quench_ps": 14.1, "structure_from_learned_potential": {"lattice_angstrom": [[10.97, 0.0, 0.0], [-5.485, 9.5, 0.0], [0.0, 0.0, 26.179]], "sites_fractional": [["W", 0.1757, 0.6689, 0.0532], ["S", 0.843, 0.337, 0.9933], ["S", 0.8416, 0.3346, 0.1128], ["W", 0.3429, 0.0034, 0.0531], ["S", 0.0094, 0.6694, 0.9938], ["S", 0.0102, 0.6704, 0.1131], ["W", 0.1756, 0.1694, 0.0536], ["S", 0.8424, 0.835, 0.9938], ["S", 0.8434, 0.838, 0.1127], ["W", 0.3423, 0.5028, 0.0538], ["S", 0.0104, 0.1698, 0.9933], ["S", 0.0081, 0.1689, 0.1127], ["W", 0.5095, 0.8359, 0.0527], ["S", 0.1766, 0.5027, 0.9937], ["S", 0.1754, 0.5028, 0.113], ["W", 0.5087, 0.3354, 0.054], ["S", 0.1762, 0.004, 0.994], ["S", 0.1762, 0.0029, 0.113], ["W", 0.6759, 0.6701, 0.054], ["S", 0.342, 0.3362, 0.9946], ["S", 0.3422, 0.336, 0.1135], ["W", 0.8429, 0.0033, 0.0525], ["S", 0.5092, 0.6679, 0.9939], ["S", 0.5091, 0.6708, 0.1133], ["W", 0.6756, 0.1699, 0.0524], ["S", 0.3419, 0.8357, 0.9934], ["S", 0.3434, 0.8364, 0.1124], ["W", 0.8438, 0.5027, 0.0538], ["S", 0.5086, 0.1708, 0.9934], ["S", 0.5099, 0.1689, 0.113], ["W", 0.0099, 0.8363, 0.0534], ["S", 0.6769, 0.5037, 0.9955], ["S", 0.6761, 0.5029, 0.1133], ["W", 0.0091, 0.336, 0.0531], ["S", 0.6758, 0.0026, 0.9927], ["S", 0.6762, 0.0038, 0.1112], ["Al", 0.0929, 0.5043, 0.6475], ["O", 0.4406, 0.3845, 0.6335], ["O", 0.1739, 0.9407, 0.3738], ["O", 0.4743, 0.7413, 0.7307], ["O", 0.0081, 0.6412, 0.8092], ["O", 0.3335, 0.226, 0.3501], ["O", 0.518, 0.6933, 0.2608], ["Al", 0.5008, 0.8824, 0.3834], ["O", 0.078, 0.6287, 0.6055], ["O", 0.9514, 0.3368, 0.8089], ["Al", 0.2643, 0.582, 0.5436], ["O", 0.3329, 0.5215, 0.8751], ["Al", 0.1024, 0.3684, 0.3733], ["O", 0.3762, 0.7698, 0.5334], ["Si", 0.8829, 0.3236, 0.3196], ["Si", 0.7307, 0.8914, 0.6358], ["O", 0.7356, 0.6099, 0.8274], ["O", 0.6718, 0.533, 0.5009], ["O", 0.7712, 0.9212, 0.3104], ["O", 0.9053, 0.223, 0.3705], ["O", 0.9209, 0.3517, 0.6464], ["O", 0.8336, 0.4442, 0.5549], ["Al", 0.4259, 0.7919, 0.665], ["O", 0.5451, 0.1918, 0.3633], ["Al", 0.5384, 0.9181, 0.762], ["O", 0.6675, 0.0148, 0.5373], ["O", 0.9629, 0.1918, 0.7305], ["Al", 0.1122, 0.2671, 0.5834], ["O", 0.0943, 0.5583, 0.5117], ["O", 0.5727, 0.4892, 0.3148], ["O", 0.9811, 0.7703, 0.6483], ["Al", 0.7314, 0.867, 0.4519], ["O", 0.332, 0.8523, 0.6242], ["O", 0.6683, 0.3228, 0.8196], ["Al", 0.5829, 0.1409, 0.3031], ["Al", 0.0347, 0.5003, 0.7806], ["O", 0.3977, 0.226, 0.44], ["O", 0.9661, 0.0641, 0.8267], ["O", 0.422, 0.501, 0.4377], ["O", 0.8775, 0.0105, 0.4846], ["Al", 0.8615, 0.6514, 0.7826], ["O", 0.4764, 0.8141, 0.8258], ["O", 0.1935, 0.8076, 0.4729], ["O", 0.0343, 0.8675, 0.8875], ["O", 0.9678, 0.7088, 0.5282], ["O", 0.2821, 0.3968, 0.7276], ["Al", 0.3718, 0.002, 0.5865], ["O", 0.5198, 0.411, 0.8947], ["Al", 0.8259, 0.4307, 0.6893], ["O", 0.5304, 0.957, 0.3187], ["Al", 0.1255, 0.2311, 0.7065], ["Al", 0.6113, 0.4354, 0.8345], ["Al", 0.7864, 0.6025, 0.4468], ["O", 0.4063, 0.7603, 0.4366], ["O", 0.2327, 0.9335, 0.6999], ["O", 0.142, 0.2539, 0.4208], ["Al", 0.3201, 0.5755, 0.7317], ["O", 0.7449, 0.2609, 0.7212], ["Al", 0.3202, 0.65, 0.844], ["Si", 0.5203, 0.3036, 0.6526], ["Al", 0.4024, 0.3885, 0.5702], ["Al", 0.3347, 0.1669, 0.5064], ["Al", 0.6045, 0.8781, 0.2787], ["Al", 0.0968, 0.635, 0.448], ["O", 0.7652, 0.0399, 0.6569], ["O", 0.1561, 0.5331, 0.4113], ["O", 0.4897, 0.303, 0.5424], ["Al", 0.8453, 0.2002, 0.6852], ["O", 0.4137, 0.5385, 0.5385], ["Al", 0.6574, 0.1945, 0.7811], ["Al", 0.3471, 0.0776, 0.3837], ["O", 0.6759, 0.2824, 0.4737], ["O", 0.7604, 0.1935, 0.2881], ["O", 0.4647, 0.2507, 0.7128], ["Al", 0.8563, 0.7318, 0.6914], ["Al", 0.1288, 0.9538, 0.7471], ["O", 0.1077, 0.2076, 0.6434], ["O", 0.394, 0.0336, 0.5192], ["Si", 0.8289, 0.0472, 0.5419], ["Al", 0.6719, 0.3774, 0.5248], ["O", 0.7408, 0.7848, 0.6735], ["Al", 0.0435, 0.0828, 0.4487], ["O", 0.8279, 0.4332, 0.3282], ["O", 0.7106, 0.0603, 0.7882], ["O", 0.7317, 0.7198, 0.4317], ["O", 0.949, 0.8211, 0.7499], ["O", 0.3598, 0.4005, 0.2647], ["Al", 0.4479, 0.5572, 0.3108], ["O", 0.6152, 0.7707, 0.5021], ["Al", 0.1126, 0.7922, 0.8462], ["O", 0.5108, 0.9579, 0.6957], ["Al", 0.5533, 0.8347, 0.5505], ["Al", 0.0995, 0.0466, 0.8519], ["O", 0.2686, 0.6144, 0.6729], ["Al", 0.3515, 0.5996, 0.4036], ["O", 0.7975, 0.5646, 0.7228], ["Al", 0.3754, 0.8852, 0.4753], ["O", 0.4685, 0.7036, 0.352], ["O", 0.962, 0.6696, 0.4226], ["Al", 0.3604, 0.2966, 0.7511], ["O", 0.8145, 0.922, 0.5809], ["O", 0.4782, 0.0534, 0.7717], ["Al", 0.4426, 0.3079, 0.2961], ["Al", 0.4219, 0.0535, 0.7055], ["O", 0.6816, 0.9507, 0.4053], ["O", 0.1911, 0.1389, 0.7433], ["Al", 0.1509, 0.8204, 0.6367], ["O", 0.6294, 0.9484, 0.2186], ["Al", 0.595, 0.2889, 0.42], ["O", 0.5577, 0.805, 0.6174], ["O", 0.8599, 0.7207, 0.3344], ["O", 0.2427, 0.2501, 0.5454], ["O", 0.454, 0.1352, 0.6339], ["O", 0.1862, 0.9344, 0.5804], ["Si", 0.983, 0.5806, 0.5527], ["Al", 0.7475, 0.537, 0.3393], ["Al", 0.9947, 0.828, 0.3767], ["Al", 0.1175, 0.8741, 0.5181], ["O", 0.1733, 0.9521, 0.8126], ["O", 0.0135, 0.5199, 0.7142], ["O", 0.9462, 0.9753, 0.3946], ["Al", 0.3493, 0.3725, 0.8688], ["O", 0.2941, 0.4458, 0.3572], ["O", 0.2273, 0.737, 0.8758], ["O", 0.6856, 0.4679, 0.4021], ["O", 0.6851, 0.3921, 0.6454], ["O", 0.0511, 0.4006, 0.3112], ["Al", 0.5492, 0.5915, 0.4868], ["Al", 0.9032, 0.1607, 0.7963], ["O", 0.9543, 0.1998, 0.5519], ["O", 0.1768, 0.4534, 0.5912], ["Al", 0.3271, 0.3297, 0.4027], ["O", 0.4253, 0.981, 0.4155], ["O", 0.1465, 0.0306, 0.4849], ["O", 0.2261, 0.1995, 0.8791], ["O", 0.2258, 0.585, 0.7864], ["O", 0.4362, 0.3773, 0.8077], ["Al", 0.8335, 0.0355, 0.3659], ["O", 0.4955, 0.2038, 0.266], ["H", 0.2588, 0.3556, 0.2624], ["H", 0.6941, 0.0471, 0.2146], ["H", 0.5234, 0.6734, 0.2253], ["H", 0.7956, 0.8453, 0.314], ["H", 0.2635, 0.7737, 0.9098], ["H", 0.5489, 0.8647, 0.8508], ["H", 0.9493, 0.8203, 0.9074], ["H", 0.5667, 0.4611, 0.9252]]}, "structure_after_r2scan": {"lattice_angstrom": [[10.97, 0.0, 0.0], [-5.485, 9.5, 0.0], [0.0, 0.0, 26.179]], "sites_fractional": [["W", 0.1944, 0.719, 0.0619], ["S", 0.8608, 0.386, 0.0017], ["S", 0.8605, 0.3853, 0.1217], ["W", 0.3609, 0.0526, 0.0618], ["S", 0.0274, 0.7186, 0.0023], ["S", 0.0277, 0.7189, 0.1219], ["W", 0.1938, 0.2189, 0.0618], ["S", 0.8611, 0.8856, 0.0018], ["S", 0.8609, 0.8864, 0.1217], ["W", 0.3604, 0.5521, 0.0617], ["S", 0.0279, 0.2195, 0.0015], ["S", 0.027, 0.219, 0.1217], ["W", 0.5277, 0.8861, 0.0617], ["S", 0.1941, 0.5523, 0.0017], ["S", 0.1941, 0.5522, 0.1218], ["W", 0.5268, 0.3851, 0.0617], ["S", 0.1942, 0.0525, 0.002], ["S", 0.1945, 0.0527, 0.122], ["W", 0.6942, 0.7192, 0.0618], ["S", 0.3596, 0.3853, 0.0019], ["S", 0.3606, 0.3856, 0.1217], ["W", 0.861, 0.0529, 0.0614], ["S", 0.5274, 0.7189, 0.0018], ["S", 0.5272, 0.7192, 0.1215], ["W", 0.6939, 0.2193, 0.0615], ["S", 0.3605, 0.8855, 0.0017], ["S", 0.3613, 0.8859, 0.1218], ["W", 0.8607, 0.552, 0.062], ["S", 0.527, 0.2188, 0.0016], ["S", 0.5275, 0.219, 0.1219], ["W", 0.0278, 0.886, 0.062], ["S", 0.6943, 0.5527, 0.0022], ["S", 0.6936, 0.552, 0.1218], ["W", 0.0274, 0.3858, 0.0617], ["S", 0.6941, 0.0527, 0.0015], ["S", 0.6946, 0.0532, 0.1213], ["Al", 0.0901, 0.4914, 0.6466], ["O", 0.44, 0.3749, 0.6335], ["O", 0.1381, 0.9544, 0.385], ["O", 0.4764, 0.7305, 0.7274], ["O", 0.007, 0.6332, 0.8087], ["O", 0.3364, 0.2152, 0.3464], ["O", 0.482, 0.6582, 0.251], ["Al", 0.5003, 0.9136, 0.3912], ["O", 0.0723, 0.6133, 0.6049], ["O", 0.9526, 0.3282, 0.8077], ["Al", 0.2612, 0.5702, 0.5438], ["O", 0.3337, 0.5136, 0.8745], ["Al", 0.1027, 0.3606, 0.3729], ["O", 0.3793, 0.7545, 0.5275], ["Si", 0.8769, 0.3148, 0.3259], ["Si", 0.7273, 0.8776, 0.6299], ["O", 0.7318, 0.5955, 0.8266], ["O", 0.6704, 0.5289, 0.4932], ["O", 0.7387, 0.9036, 0.3071], ["O", 0.9043, 0.2386, 0.3794], ["O", 0.9187, 0.3387, 0.646], ["O", 0.8264, 0.4316, 0.5521], ["Al", 0.4256, 0.7818, 0.6607], ["O", 0.5399, 0.1688, 0.3611], ["Al", 0.5378, 0.9051, 0.7592], ["O", 0.6689, 0.9974, 0.527], ["O", 0.9582, 0.1781, 0.7287], ["Al", 0.1072, 0.2527, 0.5826], ["O", 0.0954, 0.5427, 0.5137], ["O", 0.5681, 0.4681, 0.3037], ["O", 0.977, 0.7553, 0.6485], ["Al", 0.7536, 0.8693, 0.4411], ["O", 0.327, 0.8387, 0.6209], ["O", 0.6605, 0.3041, 0.8201], ["Al", 0.5655, 0.0993, 0.2994], ["Al", 0.0351, 0.4923, 0.7798], ["O", 0.3916, 0.222, 0.4374], ["O", 0.9667, 0.0567, 0.8264], ["O", 0.4243, 0.4983, 0.4319], ["O", 0.8887, 0.0069, 0.4789], ["Al", 0.8587, 0.6418, 0.7818], ["O", 0.4797, 0.8012, 0.8234], ["O", 0.1786, 0.7845, 0.4717], ["O", 0.047, 0.8665, 0.8891], ["O", 0.9636, 0.6972, 0.5295], ["O", 0.2783, 0.3858, 0.7265], ["Al", 0.3643, 0.9915, 0.586], ["O", 0.5205, 0.4045, 0.8958], ["Al", 0.8235, 0.4182, 0.6891], ["O", 0.4877, 0.9227, 0.3251], ["Al", 0.1217, 0.2189, 0.7051], ["Al", 0.6083, 0.4214, 0.8344], ["Al", 0.793, 0.5858, 0.4413], ["O", 0.4038, 0.7604, 0.4283], ["O", 0.2289, 0.9202, 0.6986], ["O", 0.146, 0.245, 0.4156], ["Al", 0.3202, 0.5667, 0.7298], ["O", 0.7405, 0.2464, 0.7201], ["Al", 0.3222, 0.6415, 0.8423], ["Si", 0.5184, 0.2922, 0.6526], ["Al", 0.3995, 0.3779, 0.5706], ["Al", 0.3299, 0.1587, 0.5045], ["Al", 0.5495, 0.8218, 0.2889], ["Al", 0.0949, 0.6052, 0.4486], ["O", 0.7658, 0.0262, 0.6525], ["O", 0.1706, 0.524, 0.4099], ["O", 0.4887, 0.2996, 0.5392], ["Al", 0.8396, 0.1842, 0.6832], ["O", 0.415, 0.5308, 0.538], ["Al", 0.652, 0.1795, 0.78], ["Al", 0.3271, 0.0706, 0.3864], ["O", 0.6681, 0.2777, 0.4675], ["O", 0.755, 0.1525, 0.3055], ["O", 0.4622, 0.2387, 0.7128], ["Al", 0.8491, 0.7178, 0.6898], ["Al", 0.123, 0.9415, 0.745], ["O", 0.1051, 0.1908, 0.6421], ["O", 0.3861, 0.0219, 0.5194], ["Si", 0.8315, 0.0353, 0.5347], ["Al", 0.669, 0.3714, 0.5196], ["O", 0.7346, 0.7684, 0.6673], ["Al", 0.0497, 0.0683, 0.4376], ["O", 0.8094, 0.4134, 0.3201], ["O", 0.7094, 0.0485, 0.7866], ["O", 0.8314, 0.7609, 0.4272], ["O", 0.9416, 0.8102, 0.7483], ["O", 0.3468, 0.3605, 0.2583], ["Al", 0.4343, 0.5237, 0.3001], ["O", 0.6212, 0.7549, 0.487], ["Al", 0.1136, 0.7849, 0.8455], ["O", 0.5091, 0.9464, 0.6925], ["Al", 0.5608, 0.8175, 0.5406], ["Al", 0.1009, 0.0395, 0.8514], ["O", 0.267, 0.6048, 0.6711], ["Al", 0.3619, 0.6009, 0.3948], ["O", 0.7941, 0.5523, 0.7226], ["Al", 0.3598, 0.869, 0.4768], ["O", 0.4795, 0.6798, 0.3404], ["O", 0.9384, 0.5762, 0.4258], ["Al", 0.3567, 0.2853, 0.7505], ["O", 0.8071, 0.9046, 0.5738], ["O", 0.4743, 0.0369, 0.7699], ["Al", 0.4423, 0.2827, 0.2902], ["Al", 0.4179, 0.0396, 0.7042], ["O", 0.6757, 0.9526, 0.4036], ["O", 0.188, 0.1278, 0.7419], ["Al", 0.1448, 0.8049, 0.6347], ["O", 0.5754, 0.9372, 0.2357], ["Al", 0.59, 0.2841, 0.4133], ["O", 0.5556, 0.7952, 0.6102], ["O", 0.8559, 0.7082, 0.3291], ["O", 0.2411, 0.2421, 0.545], ["O", 0.4494, 0.1243, 0.6332], ["O", 0.1786, 0.9213, 0.5796], ["Si", 0.9779, 0.5672, 0.5514], ["Al", 0.7397, 0.5257, 0.3321], ["Al", 0.9569, 0.8396, 0.3727], ["Al", 0.1092, 0.862, 0.5164], ["O", 0.1672, 0.9413, 0.8106], ["O", 0.0113, 0.5085, 0.7136], ["O", 0.923, 0.9898, 0.3832], ["Al", 0.3498, 0.3646, 0.8686], ["O", 0.2929, 0.4338, 0.3507], ["O", 0.2313, 0.7314, 0.8734], ["O", 0.668, 0.4653, 0.3949], ["O", 0.683, 0.3803, 0.6454], ["O", 0.0409, 0.3839, 0.3106], ["Al", 0.5349, 0.5697, 0.4852], ["Al", 0.9023, 0.1512, 0.795], ["O", 0.9489, 0.1864, 0.5515], ["O", 0.1771, 0.4401, 0.5914], ["Al", 0.3287, 0.3259, 0.3973], ["O", 0.4023, 0.9811, 0.4213], ["O", 0.1451, 0.0232, 0.4844], ["O", 0.2273, 0.1917, 0.8791], ["O", 0.2267, 0.5781, 0.7847], ["O", 0.4338, 0.3654, 0.8074], ["Al", 0.8066, 0.0503, 0.3553], ["O", 0.4922, 0.1746, 0.2615], ["H", 0.2458, 0.3114, 0.2561], ["H", 0.6723, 0.9959, 0.226], ["H", 0.4857, 0.656, 0.2143], ["H", 0.7687, 0.8341, 0.3115], ["H", 0.2741, 0.7763, 0.9056], ["H", 0.5579, 0.8461, 0.8467], ["H", 0.9842, 0.8294, 0.9178], ["H", 0.5692, 0.4751, 0.9215]]}, "definitions": "The barrier for holes is the channel's valence edge less the insulator's, and that for electrons is the insulator's conduction edge less the channel's. By our own rule, the glass's valence edge passes over one filled level for every 20 anions, which in oxides usually puts it 0.2 to 0.7 eV under the highest, and with nitrogen can put it further. Its conduction edge passes over up to as many empty levels that are spread over fewer than ten atoms.", "run_times": ["r²SCAN and HSE06 on the channel in our DFT code, 2 runs (3 to 12 atoms): 22 to 28 s each on 16 vCPUs (AMD EPYC, Intel Xeon).", "melt, quench and vibrations of the glass with PET-MAD, 6 runs (125 atoms): 2,697 to 4,099 s each on 4 vCPUs (AMD EPYC).", "r²SCAN relaxation of the glass in our DFT code, 6 runs (125 atoms): 99 to 333 s each on 16 vCPUs (AMD EPYC, Intel Xeon).", "levels of the glass in our DFT code, once with HSE06 and twice with dielectric-dependent PBE0, 6 runs (125 atoms): 133 to 356 s each on 16 vCPUs (AMD EPYC, Intel Xeon).", "melt and quench of the film with PET-MAD, 16 runs (147 atoms): 881 to 2,013 s each on 4 vCPUs (Intel Xeon).", "relaxation of the sheet on the film with PET-MAD and D3, 16 runs (183 atoms): 630 to 2,398 s each on 4 vCPUs (AMD EPYC).", "r²SCAN+rVV10 relaxation of the stack in our DFT code, 16 runs (183 atoms): 53 to 1,229 s each on 16 vCPUs (AMD EPYC, Intel Xeon)."]}